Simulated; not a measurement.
{"formula": "Tb2MnGa6", "space_group": "Fm-3m", "property": "electric field gradients and quadrupole couplings", "method": {"name": "r²SCAN", "program": "our DFT code", "known_error": "In our tests on 74 crystals, none a known magnet or with a U, 83 quadrupole couplings lay typically 10% from the measured ones, but small ones can be far off, and in four salts with nearly degenerate d orbitals Fe's Mössbauer splittings were mostly 1.6 to 3 times too large."}, "notes": ["The gradients are for atoms at rest. Vzz is the tensor's principal value of largest size. A coupling is the size of eQVzz/h, for the isotope's tabulated quadrupole moment Q (Stone, IAEA, INDC(NDS)-0833, 2021).", "The gradients are those of the magnetic state, whose order, uneven filling of the orbitals or slight distortion can give a site a gradient or an asymmetry that the structure's symmetry forbids. Where it makes a site's atoms differ, the largest is given. An NQR line leaves out the hyperfine field of that order, which would split it.", "In our tests on five metals of lanthanides with 4f in the core, each relaxed in both codes, our DFT code's and VASP's gradients at atoms other than the lanthanide and Pt differed by up to a quarter, and small ones and their asymmetries by more.", "Any hyperfine field from the 4f moments of Tb is left out.", "The remaining notes are on the crystal's structure and ground state.", "Tb is calculated as trivalent, with its 4f electrons held in the core, so their moment and levels are left out. Its PAW file is pslibrary's, regenerated with an added f projector that was set by agreement with VASP.", "r²SCAN can give a metal moments that are too large, or that the real one lacks, and can choose the wrong order."], "values": {"sites": {"Tb": {"Vzz_1e21_V_per_m2": 0.0}, "Mn": {"Vzz_1e21_V_per_m2": 0.0}, "Ga": {"Vzz_1e21_V_per_m2": -1.37, "asymmetry": 0.0, "Vzz_axis": "along ⟨100⟩ (towards a neighbouring Mn)", "isotope": "69Ga", "quadrupole_coupling_size_MHz": 5.65, "highest_NQR_line_MHz": 2.83}}}, "structure": {"cell": {"a": 8.72}, "sites": [["Tb", "8c", 0.25, 0.25, 0.25], ["Mn", "4a", 0, 0, 0], ["Ga", "24e", 0.2833, 0, 0]], "relaxed_in": "r²SCAN", "starting_structure": "a calculated one from the Materials Project"}, "ground_state": {"method": "r²SCAN", "program": "our DFT code", "energy_above_hull_meV_per_atom": 0, "magnetic_order_without_4f_moments": "ferromagnetic"}, "notes_on_the_results": {"notes": ["Among the atoms of Ga, Vzz lies along 3 different directions.", "By Löwdin's projections, Ga's p orbital along the axis of Vzz holds 0.74 electrons, and the two across it 0.74 each on average. These counts move charge from anions to cations, so they compare only between sites with like neighbours, and to about 0.03 electron. In our tests an imbalance of under 0.2 electron followed the gradient poorly."]}, "run_times": {"this_property": ["Our DFT code, r²SCAN single point with electric field gradients, 2 runs (9 atoms, spin-polarised): 11 s (11×11×11 k-mesh) and 17 s (13×13×13 k-mesh) on 16 vCPUs (AMD EPYC).", "Our DFT code, r²SCAN single point (9 atoms, 8×8×8 k-mesh, spin-polarised): 26 s on 4 vCPUs (AMD EPYC).", "Together these used 9.2 vCPU-minutes."]}}